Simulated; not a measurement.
{"formula": "SiP2O7", "space_group": "Pa-3", "property": "cell", "units": {"volume": "Å³ per atom", "a": "Å"}, "notes": ["A calculated cell leaves out zero-point and thermal expansion, unless its method names them.", "The starting structure is a calculated one from the Materials Project, with 40 atoms in the primitive cell.", "This is the small average cell, with straight P–O–P links. The real cubic crystal has a cell 27 times as large, in which most are bent.", "A method without structure_from relaxed the crystal itself. Its time sums all of its runs on this crystal, with any search of magnetic orders. A method with structure_from starts from that ground state, whose runs its time leaves out, and so does one with relaxed_again_from, which then relaxes the crystal by its own method. Runs on elements and free atoms, which many crystals share, are mostly left out too. Machines differ, so like runs' times can differ severalfold. K-points are counted before symmetry."], "calculated": {"the local density approximation": [{"method": "LDA", "program": "our DFT code", "values": {"volume": 11.08, "a": 7.624}, "vCPU_hours": 0.079, "longest_run": "Our DFT code, LDA single point with band energies (40 atoms, 3×3×3 k-mesh, bands at 15 k-points): 14 s on 4 vCPUs (AMD EPYC)"}], "GGAs": [{"method": "AM05", "program": "VASP 6.6.1", "values": {"volume": 11.44, "a": 7.706}}, {"method": "BLYP", "program": "our DFT code", "values": {"volume": 11.76, "a": 7.776}, "vCPU_hours": 0.15, "longest_run": "Our DFT code, BLYP single point (40 atoms, 5×5×5 k-mesh): 35 s on 4 vCPUs (Intel Xeon)"}, {"method": "PBE", "program": "our DFT code", "values": {"volume": 11.6, "a": 7.741}, "vCPU_hours": 0.14, "longest_run": "Our DFT code, PBE single point (40 atoms, 5×5×5 k-mesh): 29 s on 4 vCPUs (Intel Xeon)"}, {"method": "PBEsol", "program": "our DFT code", "values": {"volume": 11.37, "a": 7.69}, "vCPU_hours": 0.08, "longest_run": "Our DFT code, PBEsol single point with band energies (40 atoms, 3×3×3 k-mesh, bands at 15 k-points): 14 s on 4 vCPUs (AMD EPYC)"}, {"method": "revPBE", "program": "our DFT code", "values": {"volume": 11.79, "a": 7.784}, "vCPU_hours": 0.15, "longest_run": "Our DFT code, revPBE single point (40 atoms, 5×5×5 k-mesh): 33 s on 4 vCPUs (Intel Xeon)"}, {"method": "RPBE", "program": "our DFT code", "values": {"volume": 11.84, "a": 7.795}, "vCPU_hours": 0.089, "longest_run": "Our DFT code, RPBE single point (40 atoms, 3×3×3 k-mesh, spin-polarised): 12 s on 4 vCPUs (AMD EPYC)"}], "GGAs with dispersion forces": [{"method": "BEEF-vdW", "program": "VASP 6.6.1", "values": {"volume": 11.5, "a": 7.719}}, {"method": "optB86b-vdW", "program": "VASP 6.6.1", "values": {"volume": 11.33, "a": 7.681}}, {"method": "optB88-vdW", "program": "VASP 6.6.1", "values": {"volume": 11.36, "a": 7.688}}, {"method": "PBE+D3", "program": "our DFT code", "values": {"volume": 11.38, "a": 7.692}, "vCPU_hours": 0.08, "longest_run": "Our DFT code, PBE+D3 single point with band energies (40 atoms, 3×3×3 k-mesh, bands at 15 k-points): 14 s on 4 vCPUs (AMD EPYC)"}, {"method": "rev-vdW-DF2", "program": "VASP 6.6.1", "values": {"volume": 11.35, "a": 7.686}}, {"method": "revPBE+D3", "program": "our DFT code", "values": {"volume": 11.33, "a": 7.68}, "vCPU_hours": 0.097, "longest_run": "Our DFT code, revPBE+D3 single point (40 atoms, 3×3×3 k-mesh, spin-polarised): 26 s on 4 vCPUs (Intel Xeon)"}, {"method": "rVV10", "program": "VASP 6.6.1", "values": {"volume": 11.47, "a": 7.713}}, {"method": "vdW-DF-cx", "program": "VASP 6.6.1", "values": {"volume": 11.35, "a": 7.685}}, {"method": "vdW-DF2", "program": "VASP 6.6.1", "values": {"volume": 11.69, "a": 7.761}}, {"method": "vdW-DF3-opt2", "program": "VASP 6.6.1", "values": {"volume": 11.31, "a": 7.677}}], "meta-GGAs": [{"method": "LAK", "program": "VASP 6.6.1", "values": {"volume": 11.17, "a": 7.644}}, {"method": "MS2", "program": "VASP 6.6.1", "values": {"volume": 11.18, "a": 7.647}}, {"method": "revTPSS", "program": "VASP 6.6.1", "values": {"volume": 11.46, "a": 7.71}}, {"method": "r²SCAN", "program": "our DFT code", "values": {"volume": 11.24, "a": 7.66}, "vCPU_hours": 0.14, "longest_run": "Our DFT code, r²SCAN single point (40 atoms, 3×3×3 k-mesh, spin-polarised): 14 s on 4 vCPUs (AMD EPYC)"}, {"method": "r²SCAN+D3", "program": "our DFT code", "values": {"volume": 11.14, "a": 7.639}, "vCPU_hours": 0.14, "longest_run": "Our DFT code, r²SCAN+D3 single point (40 atoms, 3×3×3 k-mesh, spin-polarised): 14 s on 4 vCPUs (AMD EPYC)"}, {"method": "r²SCAN+D4", "program": "our DFT code", "values": {"volume": 11.15, "a": 7.64}, "vCPU_hours": 0.12, "longest_run": "Our DFT code, r²SCAN+D4 single point with band energies (40 atoms, 3×3×3 k-mesh, bands at 2 k-points): 20 s on 4 vCPUs (Intel Xeon)"}, {"method": "r²SCAN+rVV10", "program": "our DFT code", "values": {"volume": 11.14, "a": 7.637}, "vCPU_hours": 0.24, "longest_run": "Our DFT code, r²SCAN+rVV10 single point with band energies (40 atoms, 3×3×3 k-mesh, bands at 15 k-points): 18 s on 16 vCPUs (Intel Xeon)"}, {"method": "SCAN", "program": "VASP 6.6.1", "values": {"volume": 11.16, "a": 7.642}}], "hybrid functionals": [{"method": "B3LYP", "program": "our DFT code", "values": {"volume": 11.44, "a": 7.705}, "vCPU_hours": 0.6, "longest_run": "Our DFT code, B3LYP relaxation (40 atoms, 2×2×2 k-mesh, 6 steps): 67 s on 16 vCPUs (Intel Xeon)"}, {"method": "HSE06", "program": "our DFT code", "values": {"volume": 11.28, "a": 7.671}, "vCPU_hours": 0.38, "longest_run": "Our DFT code, HSE06 relaxation (40 atoms, 2×2×2 k-mesh, 6 steps): 24 s on 16 vCPUs (AMD EPYC)"}, {"method": "HSE06+D3", "program": "our DFT code", "values": {"volume": 11.09, "a": 7.628}, "vCPU_hours": 0.45, "longest_run": "Our DFT code, HSE06+D3 relaxation (40 atoms, 2×2×2 k-mesh, 5 steps): 26 s on 16 vCPUs (AMD EPYC)"}, {"method": "HSEsol", "program": "our DFT code", "values": {"volume": 11.13, "a": 7.636}, "vCPU_hours": 0.85, "longest_run": "Our DFT code, HSEsol relaxation (40 atoms, 2×2×2 k-mesh, 7 steps): 2.2 min on 16 vCPUs (AMD EPYC)"}, {"method": "PBE0", "program": "our DFT code", "values": {"volume": 11.28, "a": 7.67}, "vCPU_hours": 0.36, "longest_run": "Our DFT code, PBE0 relaxation (40 atoms, 2×2×2 k-mesh, 6 steps): 22 s on 16 vCPUs (AMD EPYC)"}, {"method": "r²SCAN0", "program": "our DFT code", "values": {"volume": 11.08, "a": 7.625}, "vCPU_hours": 0.34, "longest_run": "Our DFT code, r²SCAN0 relaxation (40 atoms, 2×2×2 k-mesh, 6 steps): 21 s on 16 vCPUs (AMD EPYC)"}, {"method": "r²SCANh", "program": "our DFT code", "values": {"volume": 11.17, "a": 7.645}, "vCPU_hours": 0.35, "longest_run": "Our DFT code, r²SCANh relaxation (40 atoms, 2×2×2 k-mesh, 5 steps): 19 s on 16 vCPUs (AMD EPYC)"}]}, "without_a_value": [{"methods": ["r²SCAN-L in VASP"], "why": "Our set-up doesn't run it."}, {"methods": ["OFR2 in VASP"], "why": "Our set-up doesn't run it."}]}